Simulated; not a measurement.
{"formula": "CoI2", "space_group": "C2/m", "property": "relaxed structure and ground state", "method": {"name": "revPBE+D3", "program": "dft", "in_general": "The crystal is relaxed with density functional theory in a plane-wave PAW code, using revPBE+D3, with spin. That is revPBE, a GGA functional, with the D3(BJ) correction for dispersion forces. DFT starts from a learned potential's guess (PET-MAD or PET-OMat) where that lies near the starting structure, and from the starting structure too where the guess goes far. A few collinear magnetic orders are tried wherever a moment survives, and the relaxation keeps the starting symmetry unless such an order lowers it. All this is at 0 K, for perfectly ordered crystals, without zero-point energy, spin–orbit coupling or a Hubbard U.", "caveats": ["The ground state's runs didn't search the filling of the open d or f shell, so a state of lower energy, perhaps with a gap, may have been missed."]}, "caution": "Some of these results are doubtful; see the notes after them.", "structure": {"cell": {"a": 7.046, "b": 3.794, "c": 6.121, "beta": 94.43}, "sites": [["Co", "2a", 0, 0, 0], ["I", "4i", 0.3445, 0, 0.7563]], "relaxed_in": "revPBE+D3", "starting_structure": "a calculated one from the Materials Project", "before_relaxation": {"space_group": "P-3m1", "cell": {"a": 3.892, "c": 6.634}, "sites": [["Co", "1a", 0, 0, 0], ["I", "2d", "1/3", "2/3", 0.2228]]}}, "values": {"volume_Å3_per_atom": 27.19, "density_g_per_cm3": 6.37, "formation_energy_eV_per_atom": -0.033, "band_gap_eV": 0.0, "magnetic_order": "antiferromagnetic", "net_spin_moment_μB_per_formula_unit": 0.0, "largest_atomic_spin_moment_μB": 1.34}, "measured": ["Measured at an unlisted temperature, in space group P-3m1: a = 3.960 Å and c = 6.650 Å (Wyckoff, Crystal Structures, volume 1, 1963; COD 9009100). The relaxed volume is 9.7% smaller. Only the cell is compared, since that entry's coordinates are uncertain. The relaxed crystal is less symmetric than the measured one: its cell's shape differs by strains of up to 7.2%."], "notes_on_the_results": {"notes": ["Relaxed CoI₂: space group C2/m, 3 atoms in the primitive cell, 27.19 Å³ per atom, 6.37 g/cm³", "The crystal began in space group P-3m1 with 3 atoms in the primitive cell, and lost some of that symmetry.", "Neighbours: Co has 6 I (4 at 2.60 and 2 at 2.95 Å) [CoI₆ octahedron, uneven bonds, angles 86 to 94°]. I has 3 Co (2 at 2.60 and 1 at 2.95 Å, the nearest two 94° apart). The shortest Co–Co distance is 3.79 Å.", "The strongest bonds, judged by their lengths, form layers, and the shortest contact between those is I–I at 3.82 Å.", "Formation energy: −0.033 eV per atom, from ferromagnetic hcp Co (space group P6_3/mmc) and solid I₂ (space group Cmce).", "D3's coefficients for Co aren't steady in this crystal. As its lengths go from 85% to 102%, their change moves D3's energy by 59 meV per atom, by the program s-dftd3. In our tests of HSE06+D3, crystals in which it moved by over 8 meV per atom typically came out 2% larger in volume than in r²SCAN+rVV10, and others 3% smaller. So this cell and its energy may be false.", "Magnetism: undecided, since the states that were compared may fill their orbitals differently. The results here are for the one that ends lowest, which is antiferromagnetic, with no net moment. Spins are parallel out to 3.79 Å, and opposed in all of the Co–Co pairs at 4.00 Å. The moments within atomic spheres, whose radii are about 0.4 of each atom's shortest bond and so grow with it, are Co ±1.34, I ±0.05 μB.", "This is the lowest state found from 20 collinear starts. On one structure from earlier in the search, far from the final one, rougher runs with fewer k-points give the states these energies in meV per Co, by the share of Co–Co pairs that are opposed: 2/3 at 3.97 Å and none at 6.29 Å (2.3 μB on Co), −36; this order (2/3 at 3.97 Å and all at 6.29 Å), −33; none at 3.97 Å and all at 6.29 Å (2.3 μB on Co), −33; parallel (2.4 μB on Co), 0. With each relaxed and with the full k-points, this state lies 38 meV per Co below parallel spins. The order that is lowest in the list ends 24 meV per Co above this one.", "This order drops a symmetry axis through the Co ions, whose partly filled d level can then take a filling of its orbitals that parallel spins may have missed. So its difference from parallel spins may not be a coupling of the spins and isn't counted as one, and the order is in doubt.", "Band gap (revPBE+D3): none, so it is a metal. The density of states at the Fermi level, averaged over about 0.1 eV, is 1.10 per eV per atom."], "on_the_method": {"caveats": ["This order drops a symmetry axis through the Co ions, whose partly filled d level can then take a filling of its orbitals that parallel spins may have missed. So its difference from parallel spins may not be a coupling of the spins and isn't counted as one, and the order is in doubt.", "D3's coefficients for Co aren't steady in this crystal. As its lengths go from 85% to 102%, their change moves D3's energy by 59 meV per atom, by the program s-dftd3. In our tests of HSE06+D3, crystals in which it moved by over 8 meV per atom typically came out 2% larger in volume than in r²SCAN+rVV10, and others 3% smaller. So this cell and its energy may be false.", "D3's coefficients change steeply with this crystal's size, which may have given it a false cell, energy, modulus or magnetic order."]}}, "run_times": {"this_calculation": ["revPBE+D3 single point, 23 runs: from 1 s (3 atoms, 288 k-points, light settings) to 32 s (12 atoms, 72 k-points, spin-polarised, light settings) on 4 vCPUs, summing to 4.3 min.", "revPBE+D3 relaxation, 4 runs (spin-polarised): from 41 s (3 atoms, 700 k-points, 6 steps) to 76 s (6 atoms, 225 k-points, 15 steps) on 4 vCPUs (AMD EPYC), summing to 3.9 min.", "revPBE+D3 relaxation, 12 runs (spin-polarised): from 12 s (6 atoms, 588 k-points, 4 steps) to 5.7 min (6 atoms, 1,800 k-points, 7 steps) on 16 vCPUs, summing to 22 min.", "revPBE+D3 relaxation, unconverged (6 atoms, 1,800 k-points, spin-polarised, 31 steps): 13 min on 16 vCPUs (AMD EPYC).", "revPBE+D3 single point with band energies (6 atoms, 1,800 k-points, bands at 424 k-points, spin-polarised): 32 s on 16 vCPUs (AMD EPYC).", "s-dftd3, D3 dispersion energies at several volumes (6 atoms): 1 s on 4 vCPUs (Intel Xeon).", "Together these used 9.9 vCPU-hours."]}}